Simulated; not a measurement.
{"formula": "BaEuHgTe3", "space_group": "Cmcm", "property": "electric field gradients and quadrupole couplings", "method": {"name": "r²SCAN+rVV10", "program": "dft", "known_error": "These runs use the DFT code's usual PAW data, as the ground state did."}, "notes": ["The gradients are for atoms at rest. Vzz is the tensor's principal value of largest size. A coupling is the size of eQVzz/h, for the isotope's tabulated quadrupole moment Q (Stone, IAEA, INDC(NDS)-0833, 2021). A site's number counts its element's sites in the structure's order.", "Spin–orbit coupling is left out, which can move the gradients at and beside Eu, Hg and Te. In our tests it moved some heavy elements' by next to nothing, and Bi's in Bi₂Se₃ by over half.", "We haven't compared a gradient at Eu with measurement, so the known error doesn't cover it.", "We haven't compared a gradient at Hg with measurement, so the known error doesn't cover it.", "The gradients are those of the magnetic state, whose order, uneven filling of the orbitals or slight distortion can give a site a gradient or an asymmetry that the structure's symmetry forbids. Where it makes a site's atoms differ, the largest is given. An NQR line leaves out the hyperfine field of that order, which would split it.", "The remaining notes are on the crystal's structure and ground state.", "r²SCAN can make the volume of a compound of divalent Eu 5% too small."], "caution": "Some of these results are doubtful; see the notes after them.", "structure": {"cell": {"a": 4.627, "b": 15.202, "c": 11.932}, "sites": [["Ba", "4c", 0, 0.2445, 0.25], ["Eu", "4a", 0, 0, 0], ["Hg", "4c", 0, 0.5331, 0.25], ["Te", "4c", 0, 0.9167, 0.25], ["Te", "8f", 0, 0.3542, 0.5619]], "relaxed_in": "r²SCAN+rVV10", "starting_structure": "a calculated one from the Open Quantum Materials Database"}, "values": {"sites": {"Ba": {"Vzz_1e21_V_per_m2": -4.4, "asymmetry": 0.82, "isotope": "137Ba", "quadrupole_coupling_size_MHz": 25.1, "highest_NQR_line_MHz": 13.9}, "Eu": {"Vzz_1e21_V_per_m2": -2.93, "asymmetry": 0.5, "isotope": "151Eu", "quadrupole_coupling_size_MHz": 63.9, "highest_NQR_line_MHz": 18.4}, "Hg": {"Vzz_1e21_V_per_m2": -10.9, "asymmetry": 0.84, "Vzz_axis": "along c", "isotope": "201Hg", "quadrupole_coupling_size_MHz": 102, "highest_NQR_line_MHz": 56.4}, "Te1": {"Vzz_1e21_V_per_m2": -30.1, "asymmetry": 0.68}, "Te2": {"Vzz_1e21_V_per_m2": 38.3, "asymmetry": 0.01}}}, "ground_state": {"method": "r²SCAN+rVV10", "program": "dft", "energy_above_hull_meV_per_atom": 10, "magnetic_order": "antiferromagnetic", "kind_of_order_is_decided_in_this_method": false}, "notes_on_the_results": {"notes": ["At Ba, Eu, Te1 and Te2, a coarser mesh of k-points may change the gradient by up to a quarter, or by 0.04 × 10²¹ V/m² where it is small.", "Where the asymmetry is near 1, Vzz's sign and axis say little.", "The remaining notes are on the crystal's structure and ground state.", "The magnetic order is undecided, since the lowest states are too close to rank with confidence.", "r²SCAN puts europium's filled 4f states too high, which often closes a gap. In that functional the crystal's electrons nearly fill whole bands, so the real one may well be a semiconductor.", "Spin–orbit coupling takes the ground state's density of states at the Fermi level from 0.13 to 0.40 per eV per atom.", "r²SCAN+rVV10 can choose the wrong magnetic order in a metal."]}, "run_times": {"this_property": ["r²SCAN+rVV10 single point with electric field gradients (24 atoms, 240 k-points, spin-polarised): 2.4 min on 16 vCPUs (Intel Xeon).", "r²SCAN+rVV10 single point with electric field gradients on a coarser k-mesh as a check (24 atoms, 126 k-points, spin-polarised): 2.3 min on 16 vCPUs (Intel Xeon).", "Together these used 75 vCPU-minutes."]}}